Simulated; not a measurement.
{"formula": "C10H8N6", "space_group": "P2_1/c", "property": "band gap", "method": {"name": "HSE06, without phonons or spin–orbit coupling, but for the values that name the coupling", "program": "dft", "known_error": ""}, "notes": ["HSE06's band edges were sought on its k-mesh, at points where the ground state's bands lie at or near their edges, and where its own levels pointed to a narrower gap. So a place that symmetry doesn't fix is usually taken from those bands, and is only rough.", "Coordinates of k are in the reciprocal axes of the conventional cell."], "values": {"band_gap_eV": 3.85, "gap_type": "indirect", "valence_top_at": "zone-boundary point k = (0.5, 0, 0)", "conduction_bottom_at": "near k = (0.48, 0.46, 0.05)", "least_direct_gap_eV": 4.18, "least_direct_gap_at": "near k = (0.49, 0.27, −0.04)", "band_gap_with_spin_orbit_eV": 3.85}, "structure": {"cell": {"a": 6.979, "b": 5.158, "c": 12.932, "beta": 100.56}, "sites": [["C", "4e", 0.0095, 0.1017, 0.4631], ["C", "4e", 0.0732, 0.5839, 0.6526], ["C", "4e", 0.1241, 0.1223, 0.8653], ["C", "4e", 0.3498, 0.7217, 0.0815], ["C", "4e", 0.4377, 0.0138, 0.6313], ["H", "4e", 0.1679, 0.0479, 0.2026], ["H", "4e", 0.2314, 0.0181, 0.831], ["H", "4e", 0.3654, 0.7211, -0.0008], ["H", "4e", 0.4256, 0.6101, 0.6209], ["N", "4e", 0.1456, 0.7409, 0.0898], ["N", "4e", 0.1748, 0.1828, 0.437], ["N", "4e", 0.506, 0.2, 0.6714]], "relaxed_in": "r²SCAN+rVV10", "starting_structure": "a measured one from the Crystallography Open Database"}, "ground_state": {"method": "r²SCAN+rVV10", "program": "dft", "energy_above_hull_meV_per_atom": 273, "band_gap_eV": 3.11, "magnetic_order": "none"}, "notes_on_the_results": {"notes": ["Spin–orbit coupling doesn't change the gap in r²SCAN on this structure, and so is taken not to change HSE06's.", "The remaining notes are on the crystal's structure and ground state.", "Its volume ends 7% smaller than in the measured structure from which it began. The calculation leaves out thermal and zero-point expansion."]}, "run_times": {"this_property": ["HSE06 single point with band energies (48 atoms, 12 k-points, bands at 8 k-points): 13 s on 16 vCPUs (AMD EPYC).", "r²SCAN single point, 2 runs (48 atoms): 6 s (24 k-points) and 23 s (105 k-points) on 16 vCPUs (Intel Xeon).", "r²SCAN single point with band energies, 3 runs (48 atoms, 24 k-points): from 13 s (bands at 74 k-points) to 27 s (bands at 38 k-points) on 16 vCPUs (Intel Xeon), summing to 54 s.", "r²SCAN+SOC single point with band energies (48 atoms, 24 k-points, with a search for the band edges over many further k-points): 30 s on 16 vCPUs (Intel Xeon).", "Together these used 34 vCPU-minutes.", "Of these, the runs added for a study of the band edges with spin–orbit coupling (methods run: r²SCAN, r²SCAN+SOC) used 30 vCPU-minutes.", "A calculation may also rest on runs that weren't added for it."]}}